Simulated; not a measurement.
{"formula": "BaLaIn6", "space_group": "Pmm2", "property": "plasma frequency and Fermi velocity", "method": {"name": "r²SCAN", "program": "Our DFT code and BoltzTraP2 26.3.1", "known_error": "In our tests on 28 metals, its plasma frequencies missed the measured ones by 13% in the median and were mostly too high, most of all in the magnets Fe and FeSn, at 1.7 and 2.6 times the measured."}, "notes": ["BoltzTraP2 interpolated the bands from 1050 irreducible k-points. The sums over the Fermi surface are at 300 K, without spin–orbit coupling. The plasma frequency is Drude's, unscreened. All electrons are taken to have one mean free path λ, which isn't calculated. Correlations that make electrons heavier are left out."], "values": {"plasma_frequency_eV": 3.5, "rms_fermi_velocity_1e5_m_per_s": 5.81, "resistivity_times_mean_free_path_1e-16_ohm_m2": 25.7, "lowest_plasma_frequency_eV": 2.41, "highest_plasma_frequency_eV": 3.95, "resistivity_times_mean_free_path_along_best_axis_1e-16_ohm_m2": 20.7, "resistivity_times_mean_free_path_along_worst_axis_1e-16_ohm_m2": 44.4}, "structure": {"cell": {"a": 5.015, "b": 6.888, "c": 6.805}, "sites": [["Ba", "1a", 0, 0, 0], ["La", "1d", 0.5, 0.5, 0.2222], ["In", "1b", 0, 0.5, 0.8738], ["In", "1c", 0.5, 0, 0.3778], ["In", "2g", 0, 0.2705, 0.4691], ["In", "2h", 0.5, 0.2629, 0.7482]], "relaxed_in": "r²SCAN", "starting_structure": "a calculated one from the Alexandria database"}, "ground_state": {"method": "r²SCAN", "program": "our DFT code", "energy_above_hull_meV_per_atom": 87, "magnetic_order": "none"}, "repeats": [{"of": "a sum over the Fermi surface", "report": ["Fermi surface at 300 K, on the structure that our DFT code relaxed, by BoltzTraP2 on VASP's bands in r²SCAN without spin–orbit coupling.", "The plasma frequency is 3.96 eV along b, 3.92 along a and 2.42 along c, with a root mean square of 3.50. The root-mean-square velocity is 5.81 × 10⁵ m/s. On its own k-mesh and at 300 K, this sum has 0.41 states per eV and atom at the Fermi level.", "With one mean free path for all electrons, the resistivity times that path is 20.7 × 10⁻¹⁶ Ω m² along a, 21.7 along b and 44.4 along c, with a harmonic mean of 25.7.", "Each run chooses its own uniform k-mesh, which here has 6,916 points, so part of any difference from another run may be the mesh's."], "run_times": {"this_calculation": ["BoltzTraP2, band interpolation and Boltzmann transport, 4 runs (8 atoms): from 4 s (5 bands, 63 irreducible k-points) to 12 s (6 bands, 1,050 irreducible k-points) on 4 vCPUs (AMD EPYC), summing to 26 s."]}}], "notes_on_the_results": {"notes": ["The plasma frequency is 3.95 eV along b, 3.92 along a and 2.41 along c, with a root mean square of 3.50. On their own k-mesh, these sums have 0.41 states per eV and atom at the Fermi level.", "The resistivity times λ is 20.7 × 10⁻¹⁶ Ω m² along a, 21.8 along b and 44.4 along c, with a harmonic mean of 25.7."]}, "run_times": {"this_property": ["Our DFT code, r²SCAN single point with band energies (8 atoms, 200 k-points, bands at 63 k-points): 18 s on 4 vCPUs (AMD EPYC).", "Our DFT code, r²SCAN single point with band energies, 6 runs (8 atoms, 200 k-points): from 10 s (bands at 160 k-points) to 36 s (bands at 1,050 k-points) on 16 vCPUs, summing to 2.2 min.", "BoltzTraP2, band interpolation and Boltzmann transport, 4 runs (8 atoms): from 3 s (5 bands, 63 irreducible k-points) to 10 s (6 bands, 1,050 irreducible k-points) on 4 vCPUs (AMD EPYC), summing to 22 s.", "Together these used 38 vCPU-minutes."]}}